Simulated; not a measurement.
{"formula": "YAlSn", "space_group": "Cmcm", "property": "optical response and colour of a metal", "method": {"name": "r²SCAN", "program": "dft", "known_error": "In our tests on 21 metals, its reflectance near 633 nm missed the measured one by 4 percentage points in the median, but by 19 to 28 in copper, TiN and AuAl₂, and in an earlier test by 38 in VN."}, "notes": ["The spectrum is that of independent particles, without local fields or spin–orbit coupling. The free electrons' damping isn't calculated, but taken as 0.1 eV. The transitions between bands are smeared by 0.1 eV, and their lifetimes, which would smooth peaks and dips, are left out.", "A reflectance is a flat surface's at normal incidence, and the colour is that of its mirror reflection in daylight. They and ε are means over polarisations. The film is free-standing and has that mean ε, and the sunlight is AM1.5G. The sphere is far smaller than the wavelength, and a value for a range is a mean over photon energy.", "The lowest plasmon is taken as the first energy at which ε₁ rises through zero with an ε₂ under 2, or under 5 if that zero is sharp. The strongest peak of energy loss can lie far higher. Over 8 eV ε₁ often grazes zero, so the plasmon can be many eV wide, and another zero could have counted. Its energy hasn't been tested against measurement."], "structure": {"cell": {"a": 4.236, "b": 11.053, "c": 6.054}, "sites": [["Y", "4c", 0, 0.324, 0.25], ["Al", "4a", 0, 0, 0], ["Sn", "4c", 0, 0.6153, 0.25]], "relaxed_in": "r²SCAN", "starting_structure": "a calculated one from the Alexandria database"}, "values": {"unscreened_plasma_energy_of_free_electrons_eV": 4.02, "least_unscreened_plasma_energy_over_polarisations_eV": 3.32, "polarisation_of_plasmon_and_onset": "along a", "lowest_plasmon_eV": 14.26, "interband_onset_eV": null, "reflectance_percent": {"450 nm": 54, "550 nm": 54, "633 nm": 55, "650 nm": 55}, "permittivity_at_633_nm": {"ε1": 3.1, "ε2": 24}, "interband_ε2": {"0.5 eV": 26, "0.75 eV": 37, "1 eV": 28, "1.25 eV": 25, "1.5 eV": 27, "2 eV": 24, "3 eV": 18, "5 eV": 8.2}, "colour_CIELAB": {"L*": 79, "a*": 1, "b*": 0, "C*": 1}, "sunlight_absorbed_by_an_opaque_piece_percent": 43, "daylight_through_a_10_nm_film_percent": 19, "width_of_hyperbolic_range_eV": 0.0, "absorption_of_a_small_sphere_in_water_um2_per_um3": {"400 to 700 nm": 12, "700 to 1350 nm": 4.5}, "mean_interband_ε2_from_800_to_2500_nm": 29}, "ground_state": {"method": "r²SCAN", "program": "dft", "energy_above_hull_meV_per_atom": 53, "magnetic_order": "none"}, "notes_on_the_results": {"notes": ["The free electrons' plasma energy is 4.02 eV (4.5 along a, 3.3 along b and 4.2 along c). The plasmon is given for light polarised along a, where the crystal conducts best. That polarisation's ε₁ first rises through zero at 0.67 eV, but with an ε₂ of 46 that is too damped to count as a plasmon. The lowest zero that is sharp, or has little loss, is the plasmon at 14.26 eV.", "Up to 8 eV, the mean ε₂ of the transitions between bands has a local peak of 38 at 0.8 eV. For light polarised along a, the ε₂ of the transitions between bands is already over 1 at 0.3 eV, the lowest energy that is looked at, so no onset is given. A clear window, in which it stays under 1 just above the plasmon, is looked for only where the plasmon lies under 5 eV.", "At 633 nm, by axis, ε is −1.7 + 21i along a, 8.5 + 22i along b and 2.4 + 28i along c. Depending on the polarisation, it reflects 56% along a, 51% along b and 57% along c, a contrast of 6 points.", "The absorption of a small sphere of it in water has no strong, clear peak between 0.5 and 5 eV, but rises to 60 μm² per μm³ by 5 eV. The sphere's plasmon needs ε₁ near −3.5 and a small ε₂.", "From 1.30 eV to 2.90 eV, ε₁ is negative for one polarisation and positive for another, and that is the widest of several such stretches. But to count as hyperbolic it has to be larger in size than ε₂ in both, and no such range is 0.05 eV wide. Within that stretch it comes nearest at 1.52 eV, where ε is −3.7 + 27i along a, 11 + 29i along b and 11 + 26i along c."]}, "run_times": {"this_property": ["r²SCAN single point with independent-particle optics (6 atoms, 400 k-points, 100-point k-mesh for the optics, 80 bands, k·p interpolation between the k-points): 59 s on 4 vCPUs (AMD EPYC)."]}}